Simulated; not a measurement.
{"formula": "AgIrF5", "space_group": "C2/c", "property": "refractive index and optical absorption", "method": {"name": "r²SCAN by independent particles, moved to HSE06's gap, without excitons, local fields, phonons or spin–orbit coupling", "program": "The DFT code (and the DFT code for the ground state's spin–orbit coupling)", "known_error": "We have no test on magnets, and in our tests on 54 other crystals with direct gaps over 1.2 eV, it missed the refractive index measured below the gap by 3% on average."}, "notes": ["Spin–orbit coupling, which is left out, may change the gap and this spectrum.", "The onsets share the error of HSE06's gap. In our one test on a magnet of a 4d or 5d metal HSE06's gap was about 2 eV wider than the measured one, and in 44 magnetic insulators of 3d metals it missed by 0.7 eV on average.", "The remaining notes are on the crystal's structure and ground state.", "The magnetic orders were compared without spin–orbit coupling, which is strong on Ir, and can change which is lowest.", "r²SCAN can choose the wrong magnetic order, or give one to a crystal that really has none."], "caution": "Some of these results are doubtful; see the notes after them.", "structure": {"cell": {"a": 8.823, "b": 9.893, "c": 6.282, "beta": 126.71}, "sites": [["Ag", "4e", 0, 0.1277, 0.25], ["Ir", "4c", 0.25, 0.25, 0], ["F", "4e", 0, 0.6595, 0.25], ["F", "8f", 0.1422, 0.084, 0.0154], ["F", "8f", 0.25, 0.3068, 0.2933]], "relaxed_in": "r²SCAN", "starting_structure": "a guess, made by putting other elements into another crystal's structure, and relaxing or resizing it with learned potentials"}, "values": {"refractive_index_at_long_wavelengths": 1.88, "electronic_permittivity": 3.55, "refractive_index_at_589_nm": 2.54, "refractive_index_at_589_nm_by_polarisation": {"along b": 2.08, "nearly perpendicular to the ab plane": 2.45, "at 9° from a": 3.09}, "birefringence_at_long_wavelengths": 0.166, "birefringence_at_589_nm": 1.01, "abbe_number": null, "onset_of_direct_absorption_at_1_per_μm_eV": 2.07, "onset_above_band_gap_eV": 0.06, "onset_of_direct_absorption_at_10_per_μm_eV": 2.19, "direct_absorption_at_589_nm_per_μm": 3.7, "efficiency_of_an_ideal_solar_cell_0.5_μm_thick_by_direct_absorption_percent": 20.1}, "ground_state": {"method": "r²SCAN", "program": "The DFT code, and the DFT code for spin–orbit coupling, in r²SCAN's locally collinear form", "energy_above_hull_meV_per_atom": 0, "magnetic_order": "antiferromagnetic", "kind_of_order_is_decided_in_this_method": false}, "notes_on_the_results": {"notes": ["Every transition is moved up by 1.55 eV, which makes the least direct gap 2.07 eV, as in HSE06. The band gap in HSE06 is 2.02 eV, and without phonons nothing is absorbed between the two.", "The transition across r²SCAN's least direct gap is forbidden or nearly so: its Kane energy 2|p|²/m is under 0.01 eV. No transition at that point up to 3.0 eV higher has a mean Kane energy of 1 eV.", "Some polarisation reaches 1 per μm at 2.07 eV, and at 2.23 eV all of them do, a spread of 0.16 eV. The first polarisation lies nearly perpendicular to the bc plane and the last along b, 90° apart.", "Up to 9 eV, the mean ε₂, smoothed, has peaks of 3.3 at 2.8 eV, 0.95 at 4.5 eV and 2.3 at 5.9 eV.", "Light of 589 nm lies above the direct gap, so the index there is the real part of a complex one, which we haven't tested and which can change fast with the wavelength. The mean index doesn't rise from 656 nm to 486, where it is 2.16 and 2.02, so it has no Abbe number.", "The mean indices, the absorption, its onsets and the efficiency are from n and k averaged over the three principal polarisations, whose permittivities are the eigenvalues of the complex tensor. The electronic permittivity is the mean of those eigenvalues in the static limit, and so needn't be the mean index squared. At 589 nm the three polarisations have indices of 2.08, 2.48 and 3.07, and coefficients 4πk/λ of 0.03, 2.0 and 9.2 per μm. The principal polarisations aren't all linear here, so their indices differ from those of linear ones, which give the birefringence. The onsets that are given for single polarisations are for linear ones, which needn't be these. Where the polarisations differ much, a real film or powder can be far from their mean, depending on its grains' size and orientation.", "Sunlight (AM1.5G) offers 14.2 mA/cm² above the band gap of 2.02 eV, of which a film 500 nm thick on a mirror, with no reflection at its front, absorbs 12.7 by direct transitions. With only the radiative loss of a perfect absorber with that gap, a film's efficiency would be 20.1%. That is as uncertain as the absorption near the edge.", "The shift exceeds the gap that it corrects, so the strength of the absorption near the edge is uncertain. Where that absorption is strong, the index is uncertain too, even at long wavelengths. In a magnet one shift for all transitions is crude, and those within an ion's own shell, which colour many such crystals, are missing. If p, d or f levels of Ir form a band edge, spin–orbit coupling mixes them, which can brighten a weak or forbidden transition, though not one that parity forbids, and can shrink the spread between polarisations.", "The remaining notes are on the crystal's structure and ground state.", "The magnetic order is undecided, since the lowest states are too close to rank with confidence.", "Without a U, the gap in r²SCAN of a compound with moments on an open d shell can be several times too narrow.", "Spin–orbit coupling takes the ground state's largest spin moment from 0.46 to 0.27 μB.", "The two runs' gaps are 0.52 eV with the coupling and 0.47 eV without it, and the gap that is given adds that change to the ground state's own. With the coupling, single spins ended up to 84° from their starting order and axis, so its changes include that.", "With spin–orbit coupling, Ir's spin density can point many ways within each atom, and r²SCAN has no unique form for that. The run with it takes the locally collinear form, which follows the spin's direction at each point. The gap and Ir's spin can depend strongly on that choice, and on the code. The projected form, which is the DFT code's default and takes only the spin along one axis, tends to give narrower gaps, and the multicollinear form wider ones. None is known to be the most accurate."]}, "run_times": {"this_property": ["HSE06 single point with band energies (28 atoms, 20 k-points, bands at 7 k-points, spin-polarised): 1.9 min on 16 vCPUs (AMD EPYC).", "r²SCAN single point with independent-particle optics, 2 runs (28 atoms, 84 k-points, spin-polarised): 95 s (1 k-point for the optics, 57 empty bands) and 22 min (111 empty bands) on 16 vCPUs (AMD EPYC).", "Together these used 6.7 vCPU-hours."]}}